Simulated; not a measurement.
{"formula": "La2Pt4Al3Si", "space_group": "P-4m2", "property": "electron–phonon coupling and superconductivity", "method": {"name": "An attempt at harmonic phonons and their coupling to the electrons by linear response in r²SCAN, without spin–orbit coupling, and then at the isotropic Eliashberg equations, with an assumed μ* of 0.13, the conventional value (arXiv:cond-mat/9604124), which we take at the phonons' root mean square energy", "program": "dft", "known_error": "In our tests, several metals that have been made had an imaginary phonon in PBEsol, and of the 48 that didn't, three had one in r²SCAN."}, "notes": ["The DFT code relaxed the crystal again in r²SCAN, where its volume is the same. Linear response gave its harmonic phonons and their coupling to the electrons, on a mesh that stands for a supercell 16 Å wide. The electrons' smearing of 0.4 eV, with which the phonons were calculated, can hide a weak charge-density wave. For the sums over the Fermi surface, the phonons and their coupling were interpolated onto a much denser mesh.", "Spin–orbit coupling is left out, which may matter with Pt."], "caution": "Some of these results are doubtful; see the notes after them.", "values": {"electron_phonon_coupling_lambda": null, "superconducting_temperature_K": null}, "structure": {"cell": {"a": 4.329, "c": 10.224}, "sites": [["La", "2g", 0, 0.5, 0.2564], ["Pt", "1a", 0, 0, 0], ["Pt", "1b", 0.5, 0.5, 0], ["Pt", "2g", 0, 0.5, 0.6246], ["Al", "1c", 0.5, 0.5, 0.5], ["Al", "2g", 0, 0.5, 0.8731], ["Si", "1d", 0, 0, 0.5]], "relaxed_in": "r²SCAN", "starting_structure": "a calculated one from the Alexandria database"}, "ground_state": {"method": "r²SCAN", "program": "dft", "energy_above_hull_meV_per_atom": 14, "magnetic_order": "none"}, "notes_on_the_results": {"notes": ["No value is given. Its phonons are real at the calculated wavevectors but come out imaginary between them, as they do in a crystal that is nearly unstable, or on a mesh that is too coarse. There were 2 runs, in which the phonons' mesh, the k-points and the Fermi surface's mesh stood for supercells of the following widths. At 12, 37 and 98 Å, some phonons came out imaginary between the calculated wavevectors, and λ was 0.57. At 16, 32 and 96 Å, some phonons came out imaginary between the calculated wavevectors, and λ was 0.61. No larger mesh was tried, by our limits on a calculation's memory and time.", "The run's numbers follow all the same. They may be far off.", "Coupling: λ = 0.61, with 0.54 states per eV per atom at r²SCAN's Fermi level. The phonons that couple have a logarithmic mean of 9.7 meV and a root mean square of 16.0 meV, so λ⟨ω²⟩ = 155 meV². That product goes inversely as the mass of the atoms that move, so it weighs light atoms most, and compares the strength of scattering only between crystals of like masses. The highest phonon is 40.1 meV.", "Phonons under 9.3 meV give half of λ. By wavevector, the 42% of the zone that couples most strongly gives half. The three lowest of the 30 branches give 33%. By the atoms that move, La gives 0.12, Pt gives 0.38, Al gives 0.09 and Si gives 0.02.", "Transition: the isotropic Eliashberg equations give 1.6 K with an assumed repulsion of μ* = 0.13 at the phonons' root mean square energy, 2.4 K with 0.10 and 1.0 K with 0.16. McMillan's formula gives 1.9 K, and Allen and Dynes's 2.0 K.", "The anisotropic equations, which let the gap vary over the Fermi surface as it can in a clean crystal, and follow the density of states away from the Fermi level, give 1.7 K. At a quarter of that temperature, the middle 90% of the states at the Fermi level have gaps of 0.19 to 0.34 meV, a spread of 58% of their mean.", "The coupling makes the electrons 1 + λ = 1.61 times as heavy, and with that their heat capacity over the temperature is γ = 20.47 mJ/(mol K²) per formula unit. The bands alone give a plasma energy of E = 4.3 eV and a Fermi speed of v = 0.50 × 10⁶ m/s, in the mean over directions. Without defects, the London penetration depth is then ħc√(1 + λ)/E = 59 nm. Mitrović's fit gives a superconducting gap of Δ = 0.248 meV for the isotropic transition, and so a coherence length of ħv/(πΔ(1 + λ)) = 261 nm.", "With an eighth of the points on the mesh for the Fermi surface, λ comes out within 1%, and the transition within 0.1 K. The full mesh's density of states is within 3% of the converged one. These numbers are from the run at 16, 32 and 96 Å. At q = (0, 0, 0.5), q = (0.5, 0, 0.5) and q = (0.5, 0.5, 0.5) in the reciprocal axes of the cell that is given, where a distortion would double the primitive cell, the phonons are merely interpolated, so an instability there could be missed. The usual correction of the interpolated phonons, from a finer mesh of k-points, couldn't be had, so they are interpolated plainly, which can put λ a fifth or more off."]}, "run_times": {"this_property": ["r²SCAN single point, 2 runs (10 atoms): 10 s (64 k-points) and 26 s (486 k-points) on 4 vCPUs (Intel Xeon).", "r²SCAN relaxation (10 atoms, 196 k-points, 5 steps): 36 s on 4 vCPUs (Intel Xeon).", "r²SCAN DFPT electron–phonon coupling with its ground state, Boltzmann resistivity and Eliashberg equations, 2 runs (10 atoms): 17 min (128 k-points, 16-point q-mesh, 3,456-point fine k- and q-mesh) and 26 min (216 k-points, 8-point q-mesh, 4,096-point fine k- and q-mesh) on 60 vCPUs (Intel Xeon).", "Together these used 44 vCPU-hours."]}}